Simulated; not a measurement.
{"formula": "Ba2PmUO6", "space_group": "Fm-3m", "property": "effective masses", "method": {"name": "r²SCAN+U without spin–orbit coupling or phonons, as the bare bands' conductivity masses, averaged over each edge's carriers at 300 K", "program": "Our DFT code and BoltzTraP2 26.3.1"}, "notes": ["The distance to the next band is the least at one k-point, among the states within 0.1 eV of the edge.", "The masses are averaged over magnetic domains.", "Real 4f levels, which are left out, can lie within the gap, and then take the place of a band edge.", "The moments are held in their order, which a real crystal may have lost at 300 K. Another order, even of nearly the same energy, can halve or double a heavy mass.", "Values are capped at 50 mₑ. A heavier mass is only rough, and the interpolation's noise can make it far too light.", "These masses can depend strongly on the U, and with the same U two codes differed by a quarter in one of our tests. Real carriers in such a crystal may hop as small polarons, which are left out.", "In reality an actinide's 5f bands are much changed by spin–orbit coupling and by correlation, which are left out, so the figures for any edge that is made of them are only a rough guide.", "The remaining notes are on the crystal's structure and ground state.", "Pm is calculated as trivalent, with its 4f electrons held in the core, so their moment and levels are left out. Its PAW file is pslibrary's, regenerated with an added f projector that was set by agreement with VASP.", "The ground state's moments on uranium are the spins alone, without the orbital moments that spin–orbit coupling brings. The real moments on uranium, and their order, may be quite different, or they may vanish.", "The ground state's band edges weren't searched for again with spin–orbit coupling, so its gap with that may be too wide. VASP's runs for spin–orbit coupling didn't start from the ground state's filling of the orbitals, and with a U they may have ended in others.", "In our tests on UO₂, CeO₂ and CeF₃, the gap in r²SCAN+U was about 1 to 3 eV too narrow (against the measured gaps in Chen and Kaltsoyannis, J. Phys. Chem. C 126, 11426, 2022; Lukens et al., Chemical Science, 2023; and Itoh et al., Journal of Luminescence, 2009).", "With spin–orbit coupling a gap in r²SCAN+U is usually too narrow, so it needn't be nearer the real one than the gap without.", "The ground state's values with spin–orbit coupling are our DFT code's without it, plus the changes that VASP finds in r²SCAN+U, since our DFT code can't add it with our PAW files that hold 4f electrons in the core.", "r²SCAN+U can choose the wrong magnetic order, or give one to a crystal that really has none."], "caution": "Some of these results are doubtful; see the notes after them.", "values": {"electron_mass_mₑ": 3.0, "electron_density_of_states_mass_mₑ": 10, "effective_density_of_conduction_states_at_300_K_per_cm3": 8.5e+20, "distance_to_the_next_conduction_band_of_its_spin_eV": 0.0, "hole_mass_mₑ": "over 50", "hole_density_of_states_mass_mₑ": 34, "effective_density_of_valence_states_at_300_K_per_cm3": 5e+21, "distance_to_the_next_valence_band_of_its_spin_eV": 1.4}, "structure": {"cell": {"a": 8.891}, "sites": [["Ba", "8c", 0.25, 0.25, 0.25], ["Pm", "4a", 0, 0, 0], ["U", "4b", 0.5, 0.5, 0.5], ["O", "24e", 0.259, 0, 0]], "relaxed_in": "r²SCAN+U (U = 1 eV on uranium)", "starting_structure": "a calculated one from the Alexandria database"}, "ground_state": {"method": "r²SCAN+U", "program": "our DFT code", "energy_above_hull_meV_per_atom": 0, "magnetic_order_without_4f_moments": "antiferromagnetic"}, "notes_on_the_results": {"notes": ["Two bands of one spin meet at the conduction bottom, to within 5 meV.", "Holes: 2900 mₑ in all directions. Their density-of-states mass, with all bands and valleys, is 34.3 mₑ. At the edge's own wavevector, the next band of its spin lies 1.42 eV lower. Among the states within 0.1 eV of the edge, that vertical distance falls to about 1.40 eV.", "The magnetic cell is twice as large as the crystal's primitive cell. That folds the bands, so the next band can be the same one, brought from another wavevector."], "on_the_method": {"known_error": "We have no test on magnets or on bands as narrow as its electrons' and holes', whose masses depend strongly on the functional and the U, and whose real carriers often hop as small polarons."}}, "run_times": {"this_property": ["Our DFT code, r²SCAN+U single point with band energies, 6 runs (20 atoms, 108 k-points, spin-polarised): from 15 s (bands at 1 k-point) to 5.9 min (bands at 320 k-points) on 16 vCPUs (Intel Xeon), summing to 12 min.", "BoltzTraP2, band interpolation and Boltzmann transport (20 atoms, 30 bands, 334 irreducible k-points): 9 s on 4 vCPUs (AMD EPYC).", "Together these used 3.3 vCPU-hours."]}}